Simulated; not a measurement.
{"film": "amorphous In–Zn oxide (In:Zn = 1:3)", "defect": "an oxygen vacancy", "method": "Plane-wave PAW DFT in VASP 6.6.1, with the potentials In_d, Ga_d_GW, Zn, O and H, at 450 eV, in a periodic amorphous cell of about 72 metal atoms, made self-consistent at the one k-point (¼, ¼, ¼). Each run begins with a rough one in PBEsol, which in a charged cell gives a BRMIX warning, as it starts from neutral atoms. Every run is a single point at a structure that r²SCAN relaxed in our DFT code, in a cell that a learned potential had quenched. A defect's structure is a minimum from a search about one site. It needn't be the lowest there, nor its charge the stable one. The cell has one defect for about 100 O, and a uniform background cancels any charge. Its O are matched to the perfect film's by the least movement, which also names any vacant site, and a distance from the defect is from the nearest of that site and its H. r²SCAN and LAK are meta-GGAs, and HSE06 is a screened hybrid. A quadrupole coupling, as NMR sees it, is C_Q = eQV_zz/h, where V_zz is the largest principal value in size of the electric field gradient at the nucleus, with the atoms at rest and no spin. η is that tensor's asymmetry, from 0 to 1, and near 1 the sign of C_Q means little. Q is 2.85783 for ²H, −25.58 for ¹⁷O, 772 for ¹¹⁵In, 107 for ⁷¹Ga and 122 for ⁶⁷Zn, in mb (Pyykkö, Mol. Phys. 116, 1328, 2018), the last good to 8%. The cores are frozen, so their polarisation is left out. The atoms described are any H, any hydroxyl's O, the nearest metal to any H on metal and, where electrons are trapped, the nearby metal or pair of metals whose spheres gain most s electrons in r²SCAN. Beside an H, those must also match the metals that hold the electrons in our DFT code. If that leaves no O or no metal, the most changed one is added, which is that within 4 Å whose 1s level the defect moves most, up or down. In, Ga and Zn count as bonded to O within 2.65, 2.35 and 2.5 Å, and to H within 2.45, 2.2 and 2.25, and H to O within 1.3.", "film's_making": "The film is modelled by 7 cubic, periodic and stoichiometric cells of 153 atoms, with no surface and no hydrogen of their own. A learned potential cooled each from a melt, at 30 K/ps from 1,900 to 700 K, at no pressure. Most compositions were cooled more slowly, but those like this one then tend to crystallise. 3 more of this film's cells were dropped for beginning to crystallise. r²SCAN relaxed the cells to zero pressure, though a cube keeps a shear stress of about 1 GPa, and aged them: it put a vacancy (neutral, and +2) or a proton at each O, or a hydride beside each metal atom, relaxed, undid that and relaxed again, and kept any form that was over 0.04 eV lower with no O–O or metal–metal bond. A wider search can still find lower ones. A sputtered or ALD film isn't made so, and its structure may differ.", "known_errors": "Against PySCF's r²SCAN with all electrons in 11 small molecules, the gradients at In, Ga and Zn were on average 10 to 12% too small with the usual potentials, and 2 to 4% with semicore ones, which free the next s and p shells. With either they were about 4% too small at O, and 3% too large at H. In four cells of amorphous InGaZnO₄, semicore potentials raised In's by 10%, Ga's by 9% and Zn's by 4%. No value here is corrected for that. In five defects' cells with the usual potentials, a cutoff of 600 eV or four k-points moved an element's in r²SCAN by under 1% on average. No larger cell was tried, and no second code has repeated a film.", "lab_check": "Against seven measured couplings of Zn, Ga and O in crystalline oxides and hydroxides, r²SCAN's median miss was 20%, which misses our bar of 15%, LAK's 20% and HSE06's 18%. r²SCAN's were 20 to 26% too small at three Ga, 43% at the one Zn, and up to 17% too large at three O. With semicore potentials, which we tried afterwards, its median miss was 18%. We found none at In or H, or in a film.", "series": "Quadrupole couplings: oxygen vacancies in amorphous In–Zn oxide (In:Zn = 1:3)", "cell": {"name": "cell 6, site 146", "atoms_with_no_defect": "In18 Zn54 O81", "side_Å": 12.46, "film's_density_g/cm³": 6.03}, "charge": "0", "metals_about_the_vacant_site_in_the_perfect_film": "InZn3", "atoms_within_4_Å_of_the_defect_or_described_below,_by_their_numbers_in_this_cell,_xyz_in_Å": "the vacant site: 0.00 0.00 0.00; Zn 23: 0.89 1.27 -0.82; Zn 67: -1.22 0.18 -1.45; In 7: 0.65 -2.07 0.33; O 118: -2.05 1.62 -0.22; Zn 54: -1.48 1.71 1.61; O 108: -1.59 -2.40 1.05; O 119: 2.70 -1.58 -0.33; O 149: -0.10 -2.88 -1.38; O 114: -2.03 0.17 2.47; O 92: 0.72 -1.93 2.45; O 109: 2.70 1.75 -0.50; Zn 56: 3.41 0.12 0.27; Zn 66: 0.89 -0.29 3.30; O 127: -0.82 -0.35 -3.32; O 72: 0.40 3.17 -1.39; Zn 64: -3.02 -1.13 1.43; Zn 19: -1.57 3.04 -1.42; O 77: -0.49 3.27 1.75; Zn 37: -1.82 -3.29 -0.65; O 82: -3.07 0.44 -2.32", "about_this_form": ["In r²SCAN this form's highest filled level lies 0.3 to 0.7 eV under the conduction edge. "], "nuclei": [{"nucleus": "¹⁷O of atom 77", "is": "the most changed O within 4 Å", "neighbours_(and_how_many_O_each_metal_has)": "Zn at 1.85 Å (3 O), Zn at 1.89 Å (4 O), Zn at 1.89 Å (4 O)", "from_the_defect_Å": 3.74, "in_the_perfect_film": "Zn at 1.92 Å (4 O), Zn at 1.94 Å (4 O), Zn at 1.95 Å (4 O), Zn at 2.19 Å (4 O)", "moved_from_there_Å": 0.89, "in_the_perfect_film_in_r²SCAN": {"C_Q_MHz": 3.59, "η": 0.22}, "C_Q_MHz": {"r²SCAN": 3.39, "LAK": 3.06, "HSE06": 3.57}, "η": {"r²SCAN": 0.71, "LAK": 0.76, "HSE06": 0.69}}, {"nucleus": "⁶⁷Zn of atom 23", "is": "a metal with a share of the trapped electrons", "neighbours": "O at 1.90 and 2.05 Å; nearest metal Zn at 2.45 Å", "from_the_defect_Å": 1.75, "in_the_perfect_film": "O at 1.88, 1.93, 1.99 and 2.19 Å; nearest metal Zn at 2.72 Å", "moved_from_there_Å": 0.65, "s_electrons_gained_in_r²SCAN": 0.11, "in_the_perfect_film_in_r²SCAN": {"C_Q_MHz": 30.8, "η": 0.52}, "C_Q_MHz": {"r²SCAN": 39.8, "LAK": 40.7, "HSE06": 40.7}, "η": {"r²SCAN": 0.69, "LAK": 0.7, "HSE06": 0.72}}, {"nucleus": "⁶⁷Zn of atom 67", "is": "a metal with a share of the trapped electrons", "neighbours": "O at 1.98, 2.06 and 2.07 Å; nearest metal Zn at 2.45 Å", "from_the_defect_Å": 1.9, "in_the_perfect_film": "O at 1.95, 1.96, 2.03 and 2.09 Å; nearest metal Zn at 2.94 Å", "moved_from_there_Å": 0.12, "s_electrons_gained_in_r²SCAN": 0.05, "in_the_perfect_film_in_r²SCAN": {"C_Q_MHz": 48.3, "η": 0.24}, "C_Q_MHz": {"r²SCAN": 43.6, "LAK": 44.9, "HSE06": 44.7}, "η": {"r²SCAN": 0.15, "LAK": 0.14, "HSE06": 0.15}}], "other_atoms_within_4_Å": {"columns": "the atom (and its neighbours), its distance from the defect in Å, C_Q in MHz in the perfect film in r²SCAN, the same here in r²SCAN, LAK and HSE06, and η here in r²SCAN", "rows": ["In 7 (5 O, was 6 O) 2.20 -205 -285 -282 -302 0.47", "O 118 (InZn3) 2.62 2.15 -1.58 -1.60 -1.68 0.78", "Zn 54 (3 O, was 4 O) 2.78 28.7 53.6 54.6 54.5 0.49", "O 108 (InZn3) 3.07 3.32 2.73 2.54 2.89 0.78", "O 119 (In2Zn2) 3.14 1.08 1.06 -1.00 1.15 0.97", "O 149 (InZn2) 3.19 4.07 4.11 3.80 4.34 0.80", "O 114 (InZn2) 3.20 4.84 4.42 4.07 4.62 0.08", "O 92 (InZn3) 3.20 2.77 3.24 3.12 3.32 0.39", "O 109 (Zn4) 3.25 1.64 -1.59 -1.45 -1.59 0.59", "Zn 56 (4 O) 3.42 15.2 16.0 16.3 16.3 0.51", "Zn 66 (3 O) 3.43 54.7 54.2 55.0 54.9 0.35", "O 127 (InZn3) 3.44 0.73 0.88 0.90 0.86 0.86", "O 72 (InZn3) 3.49 -2.43 -2.70 -2.54 -2.90 0.58", "Zn 64 (4 O) 3.53 16.9 16.6 16.8 16.9 0.81", "Zn 19 (4 O) 3.70 23.6 22.4 22.8 22.9 0.41", "Zn 37 (4 O) 3.82 22.3 21.8 22.2 22.2 0.25", "O 82 (In2Zn2) 3.87 1.12 1.41 1.30 1.53 0.19"]}, "run_times": ["r²SCAN ground state, with core levels and field gradients, in VASP, 2 runs (152 to 153 atoms): 492 to 536 s each on 16 vCPUs (AMD EPYC, Intel Xeon).", "LAK ground state, with core levels and field gradients, in VASP (152 atoms): 736 s on 16 vCPUs (AMD EPYC).", "HSE06 ground state, with core levels and field gradients, in VASP (152 atoms): 2,236 s on 16 vCPUs (AMD EPYC)."]}